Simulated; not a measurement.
{"formula": "LaRh2Ga9", "space_group": "P6/mmm", "property": "electric field gradients and quadrupole couplings", "method": {"name": "r²SCAN", "program": "dft", "known_error": "In our tests on 74 crystals, none a known magnet or with a U, 83 quadrupole couplings lay typically 10% from the measured ones, but small ones can be far off, and in four salts with nearly degenerate d orbitals Fe's Mössbauer splittings were mostly 1.6 to 3 times too large."}, "notes": ["The gradients are for atoms at rest. Vzz is the tensor's principal value of largest size. A coupling is the size of eQVzz/h, for the isotope's tabulated quadrupole moment Q (Stone, IAEA, INDC(NDS)-0833, 2021). A site's number counts its element's sites in the structure's order.", "The gradients are those of the magnetic state, whose order, uneven filling of the orbitals or slight distortion can give a site a gradient or an asymmetry that the structure's symmetry forbids. Where it makes a site's atoms differ, the largest is given. An NQR line leaves out the hyperfine field of that order, which would split it."], "caution": "Some of these results are doubtful; see the notes after them.", "structure": {"cell": {"a": 8.089, "c": 3.846}, "sites": [["La", "1a", 0, 0, 0], ["Rh", "2c", "1/3", "2/3", 0], ["Ga", "3f", 0.5, 0, 0], ["Ga", "6m", 0.2014, 0.4028, 0.5]], "relaxed_in": "r²SCAN", "starting_structure": "a calculated one from the Alexandria database"}, "values": {"sites": {"La": {"Vzz_1e21_V_per_m2": -1.81, "asymmetry": 0.0, "isotope": "139La", "quadrupole_coupling_size_MHz": 9.02, "highest_NQR_line_MHz": 1.93}, "Rh": {"Vzz_1e21_V_per_m2": -1.05, "asymmetry": 0.0}, "Ga1": {"Vzz_1e21_V_per_m2": -18.1, "asymmetry": 0.37, "Vzz_axis": "at right angles to c (towards a neighbouring Rh)", "isotope": "69Ga", "quadrupole_coupling_size_MHz": 74.9, "highest_NQR_line_MHz": 38.3}, "Ga2": {"Vzz_1e21_V_per_m2": 2.95, "asymmetry": 0.29, "Vzz_axis": "at right angles to c", "isotope": "69Ga", "quadrupole_coupling_size_MHz": 12.2, "highest_NQR_line_MHz": 6.19}}}, "ground_state": {"method": "r²SCAN", "program": "dft", "energy_above_hull_meV_per_atom": 97, "magnetic_order": "ferromagnetic", "kind_of_order_is_decided_in_this_method": false}, "notes_on_the_results": {"notes": ["By Löwdin's projections, Ga1's p orbital along the axis of Vzz holds 0.83 electrons, and the two across it 0.58 each on average; Ga2's p orbital along the axis of Vzz holds 0.66 electrons, and the two across it 0.72 each on average. These counts move charge from anions to cations, so they compare only between sites with like neighbours, and to about 0.03 electron. In our tests such counts followed large changes of a gradient, but not always those of about 10%.", "At La and Rh, a coarser mesh of k-points may change the gradient by up to a quarter, or by 0.04 × 10²¹ V/m² where it is small.", "The remaining notes are on the crystal's structure and ground state.", "The magnetic order is undecided, since the lowest states are too close to rank with confidence. DFT often gives a metal weak moments that the real one lacks, so this one's may not be real."]}, "run_times": {"this_property": ["r²SCAN single point with electric field gradients, 2 runs (12 atoms, spin-polarised): 39 s (468 k-points) and 74 s (1,088 k-points) on 16 vCPUs (Intel Xeon).", "r²SCAN single point (12 atoms, 468 k-points, spin-polarised): 45 s on 16 vCPUs (Intel Xeon).", "Together these used 42 vCPU-minutes."]}}